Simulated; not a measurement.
{"formula": "FrNaHgTe2", "space_group": "Cmme", "property": "electric field gradients and quadrupole couplings", "method": {"name": "r²SCAN+rVV10", "program": "dft", "known_error": "These runs use's own PAW data, which differ from the ground state's."}, "notes": ["The gradients are for atoms at rest. Vzz is the tensor's principal value of largest size. A coupling is the size of eQVzz/h, for the isotope's tabulated quadrupole moment Q (Stone, IAEA, INDC(NDS)-0833, 2021).", "Spin–orbit coupling is left out, which can move the gradients at and beside Hg and Te. In our tests it moved some heavy elements' by next to nothing, and Bi's in Bi₂Se₃ by over half.", "We haven't compared a gradient at Fr and Hg with measurement, so the known error doesn't cover it.", "The remaining notes are on the crystal's structure and ground state.", "Nearly all the compounds of Fr from which the hull is built are copies of like elements' compounds, so a missing competing phase is likelier than usual.", "The gap in r²SCAN+rVV10 is typically 20 to 30% too narrow, by our tests.", "With spin–orbit coupling a gap in r²SCAN+rVV10 is usually too narrow, so it needn't be nearer the real one than the gap without."], "caution": "Some of these results are doubtful; see the notes after them.", "values": {"sites": {"Fr": {"Vzz_1e21_V_per_m2": 4.44, "asymmetry": 1.0}, "Na": {"Vzz_1e21_V_per_m2": -0.32, "asymmetry": 0.62, "isotope": "23Na", "quadrupole_coupling_size_MHz": 0.809, "highest_NQR_line_MHz": 0.43}, "Hg": {"Vzz_1e21_V_per_m2": -65.8, "asymmetry": 0.07, "Vzz_axis": "towards a neighbouring Te", "isotope": "201Hg", "quadrupole_coupling_size_MHz": 616, "highest_NQR_line_MHz": 308}, "Te": {"Vzz_1e21_V_per_m2": 52.1, "asymmetry": 0.04}}}, "structure": {"cell": {"a": 7.027, "b": 16.18, "c": 6.942}, "sites": [["Fr", "4g", 0, 0.25, 0.2658], ["Na", "4a", 0.25, 0, 0], ["Hg", "4d", 0, 0, 0.5], ["Te", "8m", 0, 0.1195, 0.7571]], "relaxed_in": "r²SCAN+rVV10", "starting_structure": "a guess, made by putting other elements into another crystal's structure, with its cell estimated from like compounds, by learned potentials and a fit to DFT's volumes"}, "ground_state": {"method": "r²SCAN+rVV10", "program": "dft", "energy_above_hull_meV_per_atom": 0, "magnetic_order": "none"}, "notes_on_the_results": {"notes": ["Among the atoms of Hg, Vzz lies along 2 different directions.", "Where the asymmetry is near 1, Vzz's sign and axis say little."]}, "run_times": {"this_property": ["r²SCAN+rVV10 single point with electric field gradients (10 atoms, 120 k-points): 39 s on 4 vCPUs (Intel Xeon)."]}}